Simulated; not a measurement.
{"formula": "Ni3AlO6", "space_group": "P-3m1", "property": "relaxed structure and formation energy", "method": {"name": "r²SCAN+U (U = 2.4 eV on Ni)", "program": "dft", "known_error": "On oxides and halides with a U in our tests, it missed measured formation enthalpies by 0.03 eV per atom and volumes by 1% on average. Its competing phases and elements may have used one too. Put on one zero, their energies agreed within 0.13 meV per atom in nine of ten, but about one magnetic run in fifty ended in another state."}, "notes": ["A learned potential took the relaxation's first steps, and DFT finished it. No distortion of lower symmetry was looked for, except any that an order of spins or orbitals brings, so the crystal may be unstable against one.", "The hull is built from a list of measured and predicted phases of these elements, in the same method. Most of those were relaxed by a learned potential and then loosely by DFT, which in a few left the potential's cell as it was.", "The energies of the metals with a U, and of O₂, F₂ and Cl₂, each have a shift that is fitted to measured formation enthalpies.", "The states at the Fermi level are averaged over about 0.1 eV.", "A label such as Ni1 counts that element's sites, in the structure's order.", "The formation energy is relative to Ni's fitted energy, fcc Al and O₂'s fitted energy.", "r²SCAN+U can choose the wrong magnetic order, or give one to a crystal that really has none."], "caution": "Some of these results are doubtful; see the notes after them.", "structure": {"cell": {"a": 5.686, "c": 14.121}, "sites": [["Ni", "1a", 0, 0, 0], ["Ni", "2d", "1/3", "2/3", 0.3283], ["Ni", "3f", 0.5, 0, 0.5], ["Ni", "6i", 0.1695, 0.8305, 0.1654], ["Al", "2c", 0, 0, 0.3698], ["Al", "2d", "1/3", "2/3", 0.9474], ["O", "2c", 0, 0, 0.247], ["O", "2d", "1/3", "2/3", 0.0719], ["O", "2d", "1/3", "2/3", 0.5599], ["O", "6i", 0.1599, 0.8401, 0.9076], ["O", "6i", 0.173, 0.827, 0.4132], ["O", "6i", 0.4786, 0.5214, 0.2394]], "relaxed_in": "r²SCAN+U (U = 2.4 eV on Ni)", "before_relaxation": {"source": "a calculated one from the Materials Project", "space_group": "P-3m1", "cell": {"a": 5.757, "c": 14.316}, "sites": [["Ni", "1a", 0, 0, 0], ["Ni", "2d", "1/3", "2/3", 0.3294], ["Ni", "3f", 0.5, 0, 0.5], ["Ni", "6i", 0.1695, 0.8305, 0.1643], ["Al", "2c", 0, 0, 0.3699], ["Al", "2d", "1/3", "2/3", 0.9476], ["O", "2c", 0, 0, 0.2467], ["O", "2d", "1/3", "2/3", 0.0717], ["O", "2d", "1/3", "2/3", 0.5591], ["O", "6i", 0.1603, 0.8397, 0.9088], ["O", "6i", 0.1718, 0.8282, 0.4138], ["O", "6i", 0.4784, 0.5216, 0.2379]]}}, "values": {"formation_energy_eV_per_atom": -1.52, "energy_above_hull_meV_per_atom": 82, "band_gap_eV": 0.0, "states_at_fermi_level_per_eV_per_atom": 0.19, "unenhanced_sommerfeld_coefficient_mJ_per_K2_per_mol_of_atoms": 0.45, "density_g_per_cm3": 5.02, "volume_Å3_per_atom": 9.88, "magnetic_order": "ferromagnetic", "kind_of_order_is_decided_in_this_method": true, "net_moment_μB_per_formula_unit": 3.0, "dimensions_of_bonding": 3, "is_polar": false, "nearest_neighbours_Å": {"Al–O": 1.73, "Ni–O": 1.85}, "neighbours": {"Ni1": "6 O at 2.05 Å [NiO₆ octahedron, angles 84 to 96°]", "Ni2, Ni3 and Ni4": "6 O at 1.85 to 2.09 Å [NiO₆ octahedron, uneven bonds, angles 81 to 96°]", "Al1 and Al2": "4 O at 1.73 to 1.81 Å [AlO₄ tetrahedron]", "O1, O2, O4 and O5": "1 Al at 1.73 to 1.81 Å and 3 Ni at 1.92 to 2.09 Å", "O3 and O6": "3 Ni at 1.85 to 1.90 Å"}, "shortest_distances_of_other_pairs_Å": {"Ni–Ni": 2.79, "Ni–Al": 3.26, "Al–Al": 3.6}, "lowest_mixture_of_other_formulas": [{"formula": "Ni7O8", "space_group": "Fm-3m", "share_of_atoms": 0.536, "formation_energy_eV_per_atom": -1.166, "structure_is_from": "our own calculations"}, {"formula": "NiAl2O4", "space_group": "P4_122", "share_of_atoms": 0.35, "formation_energy_eV_per_atom": -2.794, "structure_is_from": "OQMD"}, {"formula": "O2", "share_of_atoms": 0.114}], "energy_above_that_mixture_meV_per_atom": 82}, "notes_on_the_results": {"notes": ["Through its 6 O, Ni1 shares edges with 6 Ni, and corners with 6 Al. Through its 6 O, Ni2 shares edges with 6 Ni, and corners with 3 Al. Through their 6 O, Ni3 and Ni4 each share edges with 6 Ni, and corners with 4 Al. Through its 4 O, each Al shares corners with 12 Ni.", "No other structure of this formula was found to lie lower.", "The Ni ions lie on a symmetry axis and, by a rough count from the net moment, may have their d level partly filled, and no run started from a Jahn–Teller distortion that alternates from ion to ion. So r²SCAN+U could have missed a gap that needs such a distortion, or an order of the orbitals or charges.", "Occupations of the d shells' natural orbitals, out of 1 for each spin, with U = 2.4 eV on Ni: Ni1, majority 1.00 × 3, 0.99 × 2 and minority 1.00 × 3, 0.15 × 2; Ni2, majority 1.00 × 3, 0.79 × 2 and minority 1.00 × 3, 0.29 × 2; Ni3, majority 1.00, 0.99 × 3, 0.64 and minority 1.00 × 3, 0.33, 0.21; Ni4, majority 0.99 × 3, 0.98, 0.63 and minority 1.00 × 3, 0.33, 0.24.", "The electrons with a U may settle in several states, and this is the lowest that a search found in this cell.", "The crystal comes out as a metal with its U, which suits insulators: a U favours moments, and an order of charges or orbitals that would open a gap can be missed."]}, "run_times": {"relaxation_and_ground_state": ["The learned potential PET-OMat, first guess at the structure, which DFT may not use (40 atoms): 10 s on 4 vCPUs (Intel Xeon).", "r²SCAN+U single point, 38 runs: from 11 s (40 atoms, 36 k-points, spin-polarised, light settings) to 8.5 min (80 atoms, 144 k-points, spin-polarised) on 16 vCPUs, summing to 32 min.", "r²SCAN+U search for the lowest filling of the orbitals, 3 runs (40 atoms, 9 k-points, spin-polarised, light settings): 27 to 37 s each on 4 vCPUs (AMD EPYC), summing to 91 s.", "r²SCAN+U relaxation, 5 runs (spin-polarised): from 44 s (40 atoms, 144 k-points, 7 steps) to 6.5 min (80 atoms, 64 k-points, 9 steps) on 16 vCPUs (AMD EPYC), summing to 13 min.", "r²SCAN+U single point with band energies, 2 runs (40 atoms, 288 k-points, spin-polarised): 56 s (bands at 5 k-points) and 2.6 min (bands at 69 k-points) on 16 vCPUs (AMD EPYC).", "Together these used 13 vCPU-hours."]}}